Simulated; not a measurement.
{"formula": "Na2SiN2", "space_group": "Ibam", "property": "band gap", "method": {"name": "HSE06, without phonons or spin–orbit coupling, but for the values that name the coupling", "program": "dft", "known_error": "In our tests on 150 semiconductors to which it gave 1 to 4 eV, HSE06 missed the measured gap by 0.3 eV on average, and was up to about 1 eV too narrow in ionic ones."}, "notes": ["HSE06's band edges were sought on its k-mesh, at points where the ground state's bands lie at or near their edges, and where its own levels pointed to a narrower gap. So a place that symmetry doesn't fix is usually taken from those bands, and is only rough.", "Coordinates of k are in the reciprocal axes of the conventional cell."], "structure": {"cell": {"a": 5.472, "b": 9.411, "c": 4.811}, "sites": [["Na", "8j", 0.1161, 0.3433, 0], ["Si", "4a", 0, 0, 0.25], ["N", "8j", 0.1748, 0.0925, 0]], "relaxed_in": "r²SCAN", "starting_structure": "a calculated one, made by putting other elements into a structure from the Materials Project or the Crystallography Open Database and relaxing it with the learned potential PET-OMat"}, "values": {"band_gap_eV": 3.58, "gap_type": "indirect", "valence_top_at": "near k = (0.56, 0, 0)", "conduction_bottom_at": "Γ", "least_direct_gap_eV": 3.91, "least_direct_gap_at": "Γ", "band_gap_with_spin_orbit_eV": 3.58}, "ground_state": {"method": "r²SCAN", "program": "dft", "energy_above_hull_meV_per_atom": 0, "band_gap_eV": 2.88, "magnetic_order": "none"}, "notes_on_the_results": {"notes": ["Spin–orbit coupling doesn't change the gap in r²SCAN on this structure, and so is taken not to change HSE06's."]}, "run_times": {"this_property": ["HSE06 single point with band energies (10 atoms, 75 k-points, bands at 3 k-points): 16 s on 16 vCPUs (AMD EPYC).", "r²SCAN+SOC single point with band energies (10 atoms, 75 k-points, with a search for the band edges over many further k-points): 6 s on 16 vCPUs (AMD EPYC).", "Together these used 5.9 vCPU-minutes.", "Of these, the runs added for a study of the band edges with spin–orbit coupling (methods run: r²SCAN+SOC) used 96 vCPU-seconds.", "A calculation may also rest on runs that weren't added for it."]}}